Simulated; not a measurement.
{"series": "The resistance of the (22-45)[1-100] symmetric tilt boundary in hcp conductors", "what_changes": "the conductor, and with it any crystal structure and the boundary's lowest form, such as which element lies on its plane", "about": "These values are gathered from the members' own records, and the series may have further members that aren't given here. A pair of members is compared in the methods that have both. The methods disagree on it if two put it in opposite orders, each by more than any stated margin, and it's otherwise too close to tell if one is within that margin. Signs are counted likewise. A percentage is null where the mean size is within the margin. Agreement between methods doesn't show that they're right.", "quantities": [{"quantity": "the specific resistance at 300 K, in fΩ m²", "methods_and_checks": [{"for": ["Co (hcp)"], "about": "The resistance leaves out the perfect crystals' ballistic one. In a magnet each spin's resistance is found alone, and the two are combined in parallel. This method missed its lab check. As a share of what measured polycrystals show for each boundary crossed, which is itself uncertain by up to twofold, the median resistance of clean coincidence boundaries was about 90% in Al, 20% in Cu and 20% in Ni. Against less certain measurements it was about 50% in Au and 80% in Mo. Aluminium's coherent twin resisted 9 times as much as in its one measurement, in each of two programs. Earlier studies by this method missed too, as real boundaries in bulk metals resisted more than the calculated ones."}, {"for": ["Hf (hcp)"], "about": "Landauer transmission from plane-wave DFT, in r²SCAN, PBEsol, LAK (the meta-GGA of Lebeda, Aschebrock and Kümmel) and PBEsol+SOC (with spin–orbit coupling), across one flat, ordered boundary that r²SCAN relaxed from potentials' proposals. The resistance leaves out the perfect crystals' ballistic one. This method missed its lab check. As a share of what measured polycrystals show for each boundary crossed, which is itself uncertain by up to twofold, the median resistance of clean coincidence boundaries was about 90% in Al, 20% in Cu and 20% in Ni. Against less certain measurements it was about 50% in Au and 80% in Mo. Aluminium's coherent twin resisted 9 times as much as in its one measurement, in each of two programs. Earlier studies by this method missed too, as real boundaries in bulk metals resisted more than the calculated ones."}, {"for": ["Ru (hcp)", "Zr (hcp)"], "about": "Landauer transmission from plane-wave DFT, in r²SCAN, PBEsol and LAK (the meta-GGA of Lebeda, Aschebrock and Kümmel), across one flat, ordered boundary that r²SCAN relaxed from potentials' proposals. The resistance leaves out the perfect crystals' ballistic one. This method missed its lab check. As a share of what measured polycrystals show for each boundary crossed, which is itself uncertain by up to twofold, the median resistance of clean coincidence boundaries was about 90% in Al, 20% in Cu and 20% in Ni. Against less certain measurements it was about 50% in Au and 80% in Mo. Aluminium's coherent twin resisted 9 times as much as in its one measurement, in each of two programs. Earlier studies by this method missed too, as real boundaries in bulk metals resisted more than the calculated ones."}], "members": [{"member": "Co (hcp)"}, {"member": "Hf (hcp)", "note": "The bicrystal in which it was searched was distorted even in its grains' middles, so thicker grains may have another form.", "r²SCAN": 3.28, "PBEsol": 2.99, "LAK": 3.63, "PBEsol+SOC": 3.02}, {"member": "Ru (hcp)", "note": "In the transmission's longer slab r²SCAN leaves a force of 0.12 eV/Å on a relaxed atom.", "r²SCAN": 0.602, "PBEsol": 0.602, "LAK": 0.609}, {"member": "Zr (hcp)", "note": "The bicrystal in which it was searched was distorted even in its grains' middles, so thicker grains may have another form.", "r²SCAN": 3.48, "PBEsol": 3.19, "LAK": 3.74}]}]}